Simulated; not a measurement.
{"formula": "GeS2", "space_group": "I4_1/acd", "property": "point defect", "of": {"defect": "O on S's site", "site": ["S", "32g", 0.0307, 0.0136, 0.8759]}, "method": {"name": "HSE06 supercell at one k-point, with the atoms held where r²SCAN+rVV10 left them after a search in PBEsol, and corrected for its size", "program": "VASP 6.6.1, with our DFT code for the band gap and the permittivities, and pydefect 0.10.1 for the correction", "known_error": "This sort of defect wasn't checked systematically, but donors' levels deeper than 0.1 eV were 0.3 eV from measured ones on average, and anion vacancies' 0.5 eV; it binds localised holes less deeply than our study in r²SCAN, by up to 2 eV in the widest gaps."}, "notes": ["Charges from +2 to −2 were calculated, in a supercell of 48 atoms whose images lie 11.0 Å apart. There, at one mean-value k-point, away from Γ, VASP relaxed 20 defect structures with PBEsol, and then, with r²SCAN+rVV10, the best at each charge that the defect held. A relaxation stops, often at its first step in the second functional, once it is predicted to gain under 4 meV more in the first or 8 meV in the second, and that gain is counted. One that runs out of steps may have up to 50 meV left. The size correction (after Kumagai and Oba) uses a static permittivity of 6.4 to 6.8 by axis. Of three sites it is on the one that is lowest at a charge of 0, by 0.03 and 0.05 eV in PBEsol. Its other charges were started only there, and on another site its levels may differ.", "An electron that might trap itself beside it wasn't sought. Only the nearest neighbours are listed, so longer bonds may be left out.", "The remaining notes are on the crystal's structure and ground state.", "The gap in r²SCAN+rVV10 is typically 20 to 30% too narrow, by our tests."], "caution": "Some of these results are doubtful; see the notes after them.", "values": {"host_band_gap_eV": 3.36, "stable_charges": [0], "transition_levels": []}, "structure": {"origin_choice": 2, "cell": {"a": 11.046, "c": 18.837}, "sites": [["Ge", "32g", 0.0943, 0.1247, 0.3109], ["S", "16d", 0, 0.25, 0.0137], ["S", "16e", 0.2125, 0, 0.25], ["S", "32g", 0.0307, 0.0136, 0.8759]], "relaxed_in": "r²SCAN+rVV10", "starting_structure": "a calculated one from the Materials Project"}, "ground_state": {"method": "r²SCAN+rVV10", "program": "our DFT code", "energy_above_hull_meV_per_atom": 0, "magnetic_order": "none"}, "notes_on_the_results": {"notes": ["VASP then ran HSE06 on four of the defect's structures and on the perfect cell, with the atoms held. Those are the states that were stable in r²SCAN or might become so, and the hybrid hasn't tested any other charge. The valence-band top is the perfect cell's highest level, moved by r²SCAN's step from its k-point to the true top, and the gap of 3.4 eV is HSE06's by our DFT code.", "The defect is neutral at every Fermi level, with no level found in the gap. No positive state was found to be stable in the gap (though the crossing (+1/0) lies only 0.18 eV inside the valence band). No negative state was found to be stable in the gap (though the crossing (0/−2) lies only 0.09 eV inside the conduction band).", "Counting from the valence-band top, the study from r²SCAN+rVV10's energies, in the same gap, has (+1/0) at 0.05 eV; (0/−2) at 3.26 eV. That study's energy at a charge of +1 isn't plain r²SCAN's, whose self-interaction tends to spread a carrier. The trapped hole's energy is taken from its orbital, as calculated in the same structure without that carrier.", "At a charge of 0, it has 2 Ge at 1.81 Å, where S had 2 Ge at 2.22 Å, and lies 0.6 Å off the site.", "HSE06 often makes so wide a gap too narrow, by a few tenths of an eV or, in the widest, by over 2 eV, so levels may lie further from one edge or both than is given, and one just inside the true gap may be missed.", "Another form of this crystal is 2 meV per atom lower, so this one may be unstable to a distortion that this supercell can't hold."]}, "run_times": {"this_property": ["Our DFT code, r²SCAN single point (48 atoms, 2×2×2 k-mesh): 22 s on 4 vCPUs (AMD EPYC).", "Our DFT code, r²SCAN single point (48 atoms, 32 k-points): 20 s on 16 vCPUs (AMD EPYC).", "Our DFT code, r²SCAN single point with band energies, 4 runs (48 atoms): from 15 s (16 k-points, bands at 4 k-points) to 40 s (2×2×2 k-mesh, bands at 31 k-points) on 16 vCPUs (AMD EPYC), summing to 99 s.", "Our DFT code, HSE06 single point with band energies (48 atoms, 9 k-points, bands at 2 k-points): 3.8 min on 32 vCPUs (AMD EPYC).", "Our DFT code, r²SCAN DFPT Γ-point phonons, permittivity and Born charges with their ground state (48 atoms, 16 k-points, further k-points of its own for the field's response): 4.5 min on 16 vCPUs (AMD EPYC).", "pydefect, finite-size charge corrections, 28 runs: 2 to 4 s each on 4 vCPUs, summing to 73 s.", "Its runs, timed or not, include those on the perfect crystal, and the semilocal search for the defect's structures."]}}